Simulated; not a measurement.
{"formula": "MgTi4(PO4)6", "space_group": "R-3", "property": "electric field gradients and quadrupole couplings", "method": {"name": "r²SCAN", "program": "dft", "known_error": "In our tests on 74 crystals, 83 quadrupole couplings of various elements lay typically 10% from the measured ones, and within 25% four times in five, though small ones can be far off."}, "notes": ["The gradients are for atoms at rest. Vzz is the tensor's principal value of largest size. A coupling is the size of eQVzz/h, for the isotope's tabulated quadrupole moment Q (Stone, IAEA, INDC(NDS)-0833, 2021). A site's number counts its element's sites in the structure's order.", "The remaining notes are on the crystal's structure and ground state.", "In a wide-gap oxide of Ti, V, Nb, Ta, Mo or W, the gap in r²SCAN is typically 0 to 15% below the measured edge of absorption, by our tests."], "caution": "Some of these results are doubtful; see the notes after them.", "values": {"sites": {"Mg": {"Vzz_1e21_V_per_m2": -1.19, "asymmetry": 0.0, "isotope": "25Mg", "quadrupole_coupling_size_MHz": 5.71, "highest_NQR_line_MHz": 1.71}, "Ti1": {"Vzz_1e21_V_per_m2": -0.178, "asymmetry": 0.0, "Vzz_axis": "along c", "isotope": "49Ti", "quadrupole_coupling_size_MHz": 1.06, "highest_NQR_line_MHz": 0.228}, "Ti2": {"Vzz_1e21_V_per_m2": 1.93, "asymmetry": 0.0, "Vzz_axis": "along c", "isotope": "49Ti", "quadrupole_coupling_size_MHz": 11.5, "highest_NQR_line_MHz": 2.47}, "P": {"Vzz_1e21_V_per_m2": -1.7, "asymmetry": 0.91}, "O1": {"Vzz_1e21_V_per_m2": 9.59, "asymmetry": 0.08, "isotope": "17O", "quadrupole_coupling_size_MHz": 5.94, "highest_NQR_line_MHz": 1.78}, "O2": {"Vzz_1e21_V_per_m2": 9.76, "asymmetry": 0.09, "isotope": "17O", "quadrupole_coupling_size_MHz": 6.04, "highest_NQR_line_MHz": 1.81}, "O3": {"Vzz_1e21_V_per_m2": 9.16, "asymmetry": 0.18, "isotope": "17O", "quadrupole_coupling_size_MHz": 5.67, "highest_NQR_line_MHz": 1.69}, "O4": {"Vzz_1e21_V_per_m2": 9.37, "asymmetry": 0.58, "isotope": "17O", "quadrupole_coupling_size_MHz": 5.8, "highest_NQR_line_MHz": 1.64}}}, "structure": {"cell": {"a": 8.577, "c": 20.561}, "sites": [["Mg", "3a", 0, 0, 0], ["Ti", "6c", 0, 0, 0.146], ["Ti", "6c", 0, 0, 0.3687], ["P", "18f", 0.008, 0.2925, 0.7461], ["O", "18f", 0.0124, 0.1922, 0.8081], ["O", "18f", 0.0091, 0.1904, 0.6865], ["O", "18f", 0.0218, 0.1964, 0.4191], ["O", "18f", 0.0276, 0.8433, 0.9241]], "relaxed_in": "r²SCAN", "starting_structure": "a calculated one from the Materials Project"}, "ground_state": {"method": "r²SCAN", "program": "dft", "energy_above_hull_meV_per_atom": 0, "magnetic_order": "none"}, "notes_on_the_results": {"notes": ["Where the asymmetry is near 1, Vzz's sign and axis say little."]}, "run_times": {"this_property": ["r²SCAN single point with electric field gradients (35 atoms, 98 k-points): 12 s on 16 vCPUs (AMD EPYC)."]}}